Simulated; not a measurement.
{"formula": "Mg2CuAu4In", "space_group": "R-3m", "property": "Bader charges", "method": {"name": "r²SCAN, with Bader's analysis of the density", "program": "our DFT code", "known_error": "In our tests on over 100 crystals, our DFT code's and VASP's mean charges of an element differed by 0.01 e in the median, and by about 0.3 e at most, in perchlorates, where our DFT code's match a calculation with all the electrons."}, "notes": ["Sites are numbered by element in the order of the structure's list, and are given only where an element's atoms differ by 0.05 e or more.", "A Bader charge is not an oxidation state: in a salt it's usually smaller, and in an alloy it also counts how the atoms share the space.", "Our own script averages the atoms' charges, and gives any maximum of the density on a bond between two like atoms of a non-metal or metalloid to those atoms.", "Electrons between the atoms, as in an electride, count as an atom's unless the density has a maximum there.", "The values leave out spin–orbit coupling."], "values": {"mean_charges_e": {"Mg": 1.64, "Cu": 0.28, "Au": -1.04, "In": 0.6}, "charges_of_unlike_sites_e": {"Au1": -1.14, "Au2": -0.94}, "mean_basin_volumes_Å3": {"Mg": 5.5, "Cu": 12.3, "Au": 24.3, "In": 17.3}}, "structure": {"cell": {"a": 4.58, "c": 22.745}, "sites": [["Mg", "6c", 0, 0, 0.2523], ["Cu", "3a", 0, 0, 0], ["Au", "6c", 0, 0, 0.118], ["Au", "6c", 0, 0, 0.3707], ["In", "3b", 0, 0, 0.5]], "relaxed_in": "r²SCAN", "starting_structure": "a calculated one from the Alexandria database"}, "ground_state": {"method": "r²SCAN", "program": "our DFT code", "energy_above_hull_meV_per_atom": 32, "magnetic_order": "none"}, "run_times": {"this_property": ["Our DFT code, r²SCAN single point with Bader charges (8 atoms, 864 k-points): 29 s on 4 vCPUs (AMD EPYC)."]}}